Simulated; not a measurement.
{"formula": "C7H4N4S", "space_group": "P2_1/c", "property": "relaxed structure and formation energy", "method": {"name": "r²SCAN+rVV10", "program": "dft", "known_error": "On molecular and organic crystals with hydrogen in our tests, none with a Hubbard U, it put 14 formation energies 0.1 eV per atom below their measured enthalpies, and made volumes 5% too small, on average. Its competing phases and elements may have used any of our builds. Put on one zero, their energies agreed within 0.13 meV per atom in nine of ten, but about one magnetic run in fifty ended in another state."}, "notes": ["The hull is built from a list of measured and predicted phases of these elements, in the same method. Most of those were relaxed by a learned potential and then loosely by DFT, which in a few left the potential's cell as it was.", "The formation energy leaves out zero-point energy, which matters with so much hydrogen, and in our tests those of compounds rich in N–H bonds lay 0.06 to 0.19 eV per atom below their measured enthalpies.", "The cohesive energy is relative to free atoms, and not to free molecules.", "An organic compound can lie far above the hull and still keep, since its bonds change only over high barriers.", "The groups are judged by their atoms' distances, and leave out bonds to metals.", "A label such as C1 counts that element's sites, in the structure's order.", "The formation energy is relative to graphite, H₂ molecules, N₂ molecules and orthorhombic S₈.", "Our list of phases has no other structure of this formula, so none was compared.", "In a crystal of molecules, the gap in r²SCAN+rVV10 was typically 35 to 45% narrower than by G₀W₀ in our tests."], "structure": {"cell": {"a": 8.609, "b": 9.267, "c": 9.033, "beta": 90.83}, "sites": [["C", "4e", 0.0825, 0.133, 0.3], ["C", "4e", 0.147, 0.2382, 0.3884], ["C", "4e", 0.2425, 0.1814, 0.5021], ["C", "4e", 0.2487, 0.0324, 0.4997], ["C", "4e", 0.2629, 0.6824, 0.5298], ["C", "4e", 0.3353, 0.5609, 0.0964], ["C", "4e", 0.3443, 0.711, 0.1094], ["H", "4e", 0.0063, 0.1442, 0.2046], ["H", "4e", 0.1271, 0.1474, 0.8734], ["H", "4e", 0.3038, 0.2479, 0.5824], ["H", "4e", 0.4726, 0.0906, 0.728], ["N", "4e", 0.1949, 0.5952, 0.4639], ["N", "4e", 0.4374, 0.5147, 0.2012], ["N", "4e", 0.4499, 0.7431, 0.2191], ["N", "4e", 0.4948, 0.124, 0.2267], ["S", "4e", 0.1368, 0.5355, 0.8554]], "relaxed_in": "r²SCAN+rVV10", "before_relaxation": {"source": "a measured one from the Crystallography Open Database", "space_group": "P2_1/c", "cell": {"a": 8.791, "b": 9.338, "c": 9.218, "beta": 92.24}, "sites": [["C", "4e", 0.0835, 0.1302, 0.3065], ["C", "4e", 0.1462, 0.2326, 0.3932], ["C", "4e", 0.2429, 0.1778, 0.5061], ["C", "4e", 0.2492, 0.0284, 0.5007], ["C", "4e", 0.2644, 0.6787, 0.5266], ["C", "4e", 0.337, 0.5662, 0.0951], ["C", "4e", 0.3459, 0.714, 0.1071], ["H", "4e", 0.0171, 0.1495, 0.2265], ["H", "4e", 0.1274, 0.1691, 0.8797], ["H", "4e", 0.2959, 0.2344, 0.5756], ["H", "4e", 0.468, 0.067, 0.719], ["N", "4e", 0.1982, 0.594, 0.461], ["N", "4e", 0.4386, 0.5207, 0.1988], ["N", "4e", 0.4511, 0.7478, 0.2154], ["N", "4e", 0.4935, 0.1297, 0.2299], ["S", "4e", 0.1379, 0.5373, 0.858]]}}, "values": {"formation_energy_eV_per_atom": 0.176, "energy_above_hull_meV_per_atom": 322, "cohesive_energy_eV_per_atom": 5.17, "band_gap_eV": 2.95, "gap_is_direct": false, "least_direct_gap_eV": 3.0, "density_g_per_cm3": 1.62, "volume_Å3_per_atom": 11.26, "magnetic_order": "none", "covalent_groups_of_non_metals_per_formula_unit": {"C7H4N4S": 1}, "dimensions_of_bonding": 0, "is_polar": false, "nearest_neighbours_Å": {"H–N": 1.05, "C–H": 1.08, "C–N": 1.16, "N–N": 1.29, "C–C": 1.37, "C–S": 1.7}, "neighbours": {"C1": "1 H at 1.08 Å, 1 C at 1.37 Å and 1 S at 1.70 Å (C–C–S 112°)", "C2 and C3": "1 H at 1.08 Å and 2 C at 1.37 to 1.41 Å (C–C–C 113°)", "C4": "2 C at 1.38 and 1.43 Å (128° apart) and 1 S at 1.73 Å", "C5": "1 N at 1.16 Å and 1 C at 1.40 Å (N–C–C 179°)", "C6 and C7": "1 N at 1.35 to 1.37 Å and 2 C at 1.40 to 1.43 Å", "H1, H2 and H3": "1 C at 1.08 Å", "H4": "1 N at 1.05 Å, facing 1 N at 1.74 Å (N–H···N 174°)", "N1": "1 C at 1.16 Å", "N2": "1 H at 1.05 Å, 1 N at 1.33 Å and 1 C at 1.35 Å (N–N–C 112°)", "N3": "1 N at 1.29 Å and 1 C at 1.37 Å (N–N–C 109°)", "N4": "2 N at 1.29 and 1.33 Å (108° apart)", "S": "2 C at 1.70 and 1.73 Å (92° apart)"}, "lowest_mixture_of_other_formulas": [{"formula": "C3H6N6", "space_group": "P2_1/c", "share_of_atoms": 0.375, "formation_energy_eV_per_atom": -0.23}, {"formula": "C", "share_of_atoms": 0.362}, {"formula": "(NH4)2S5", "space_group": "P2_1/c", "share_of_atoms": 0.188, "formation_energy_eV_per_atom": -0.3, "structure_is_from": "the Materials Project"}, {"formula": "N2", "space_group": "P4_2/mnm", "share_of_atoms": 0.075, "formation_energy_eV_per_atom": -0.047, "structure_is_from": "the Materials Project"}], "energy_above_that_mixture_meV_per_atom": 322}, "measured": ["Measured at 223 K: a = 8.791 Å, b = 9.338 Å, c = 9.218 Å and β = 92.24° (Gao and Lam, Organic letters, 2006; COD 1506089). The relaxed volume is 4.7% smaller. In the measured cell, the relaxed fractional coordinates put every atom but H within 0.07 Å of its measured place, and every H within 0.24 Å. A measured place of H is often rough, above all where it was found with X-rays, which hardly see H and put it too near the atom that it is bonded to."], "notes_on_the_results": {"notes": ["DFT reaches this structure both by itself and after a learned potential has taken the relaxation's first steps. No distortion of lower symmetry was looked for, except any that an order of spins or orbitals brings, so the crystal may be unstable against one.", "The strongest bonds, judged by their lengths, form separate C₇H₄N₄S groups, and the shortest contact between those is H–N at 1.74 Å. Between atoms other than H it is N–N at 2.79 Å.", "No moments survive from a start with parallel spins.", "The band gap is indirect, from Γ to a point near k = (0.49, 0.36, −0.02). The least direct gap lies at Γ. Here k is in the reciprocal axes of the conventional cell."]}, "run_times": {"relaxation_and_ground_state": ["The learned potential PET-MAD, first guess at the structure, which DFT may not use (64 atoms): 29 s on 4 vCPUs (Intel Xeon).", "r²SCAN+rVV10 single point, 2 runs (64 atoms, 16 k-points, spin-polarised): 18 to 21 s each on 16 vCPUs.", "r²SCAN+rVV10 relaxation, 4 runs (64 atoms): from 16 s (16 k-points, 2 steps) to 42 s (16 k-points, 13 steps) on 16 vCPUs, summing to 1.9 min.", "r²SCAN+rVV10 single point with band energies, 3 runs (64 atoms, 16 k-points): from 13 s (bands at 20 k-points) to 24 s (bands at 69 k-points) on 16 vCPUs, summing to 60 s.", "Together these used 58 vCPU-minutes."]}}